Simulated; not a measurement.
{"formula": "CaIn(BO3)2", "space_group": "R-3", "property": "magnetic moments under pressure", "method": {"name": "r²SCAN, from cells of slightly less and more volume with the shape and atoms relaxed, at 0 K", "program": "dft", "known_error": "In our tests of r²SCAN on three strongly magnetic metals, the net moment's fall with pressure was within 12% of the measured one in two of them, but three times too small in YFe₂, and in 29 crystals whose d ln m/d ln V was 1 or more, another meta-GGA found no magnetic order in half, and typically differed by a factor of two in the rest."}, "notes": ["The remaining notes are on the crystal's structure and ground state.", "r²SCAN can give a metal moments that are too large, or that the real one lacks, and can choose the wrong order."], "caution": "The crystal's structure or ground state is in some doubt; see the notes after the results.", "values": {"log_moment_slope_with_log_volume": 0.13, "hydrostatic_bulk_modulus_GPa": 106}, "structure": {"cell": {"a": 4.917, "c": 16.561}, "sites": [["Ca", "3a", 0, 0, 0], ["In", "3b", 0, 0, 0.5], ["B", "6c", 0, 0, 0.2427], ["O", "18f", 0.0165, 0.2859, 0.2443]], "relaxed_in": "r²SCAN", "starting_structure": "a calculated one from the Alexandria database"}, "ground_state": {"method": "r²SCAN", "program": "dft", "energy_above_hull_meV_per_atom": 107, "magnetic_order": "ferromagnetic", "kind_of_order_is_decided_in_this_method": false}, "notes_on_the_results": {"notes": ["With 2% less and more volume (steps of 0.02 in ln V), and the shape and atoms relaxed, in the same magnetic order, the pressure changes by +2.22 and −2.02 GPa, which is a bulk modulus of 106 GPa. Each 1% of volume changes a by 0.19% and c by 0.62%.", "The integral of the spin density's size, which is 0.12 μB per atom, changes by −0.26% when squeezed and by +0.26% when stretched, so d ln m/d ln V is 0.13. The net moment doesn't change.", "The remaining notes are on the crystal's structure and ground state.", "The magnetic order is undecided, since a rougher run with opposed spins, which are slight within the atomic spheres, ended near or below parallel spins and wasn't followed up.", "The crystal's carriers and moments are those of holes in its anions' p bands. A functional without exact exchange spreads such holes too far, and so can a hybrid on the same symmetric structure. A real crystal would probably trap them, on single anions or in bonds between two, and not be a magnetic metal."]}, "run_times": {"this_property": ["r²SCAN relaxation in a fixed cell, 5 runs (10 atoms, 800 k-points, spin-polarised): from 9 s (1 step) to 17 s (4 steps) on 16 vCPUs (AMD EPYC), summing to 69 s."]}}